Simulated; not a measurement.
{"what": "Modifying a surface, as before an etch: added O, on Si₀.₅Ge₀.₅(100)-(2×1), with one H on each dimer atom", "coverage": "1 O atom in the cell, which is 0.8 per nm², or 1/8 for each (1×1) cell of the unreconstructed face", "series": "The coverage changes, through 1, 2, 4, 8, 16 and 24 in the cell.", "method": "Plane-wave PAW DFT in our DFT code, with a smooth cutoff centred on 570 eV, a Γ-centred 3×3 mesh, a dipole correction, and Gaussian smearing of 0.02 eV, extrapolated to zero. Slabs and gases were relaxed in r²SCAN+rVV10. RPBE, rev-vdW-DF2 and HSE06 are single points on the r²SCAN+rVV10 structures and lattice, and of those only rev-vdW-DF2 has dispersion. The cell keeps the untreated lattice, so a modified layer can be strained. Energies have no zero-point, thermal or spin–orbit terms, and none is a barrier. Each slab's energy had a search for lower electronic states, spin-polarised ones included (a lighter one in HSE06). Each gas is the lowest of a few shapes, in each functional's own lowest spin, which needn't be the measured ground state.", "starting_surface": "Ge₂₈H₂₄Si₂₈, over 122.5 Å². The slab was cut from the bulk crystal, with 7 atomic layers and an H-capped back. The lowest 2 layers and their H are held. The alloy is one random arrangement, with each layer half Ge and every dimer Si–Ge, whereas Ge gathers at a real face.", "search": "Basin hopping with short anneals, on the learned potentials PET-MAD-XS and PET-MAD-S (1.6), which have no spin, tried 4,057 structures, with the added atoms on the surface, in its bonds and beneath it. The surface's own atoms could move, but none was added or lost. A structure didn't count if a molecule had come off, if two like added atoms had bonded, if one lay among the held atoms, or if it stood over 6 Å above the starting top. In a rebuilt layer Si and Ge could change places, so its mean, and its step from a plain overlayer, can include that gain. DFT calculated 11 of them and relaxed 5, with PET-MAD-S choosing the optimiser's steps. The lowest in this cell needn't be the real surface's form, nor one that it can reach.", "known_errors": "This kind's check against measurements passed for structures, and missed for energies and levels. In r²SCAN+rVV10, 25 bond lengths of adatoms on metals, Si and Ge were off by a mean 1.3% (0.03 Å), and the commonest site was right in all 30 layers, though for I on Ni(100) the lowest structure was a rebuilt one, and not the measured overlayer. It overbound H, O, Cl and I on metals by a mean 12% of the bond to the free atom (0.41 eV in 14 cases, against a mark of 8%), and by 28% in the four with a halogen. On those 14, rev-vdW-DF2 erred by 12% and RPBE by 5%. They take the lowest calculated coverage, which can be below the measured one. In r²SCAN+rVV10, eight changes of a work function, ionisation energy or electron affinity were off by a mean 38% (0.51 eV, against a mark of 25%), and 11 of 12 measured signs were right. The largest error was 87% (2.6 eV), for O on diamond, where the search found a rebuilt layer that the real surface needn't have. No binding energy was checked on a semiconductor. Against nine measured enthalpies of reactions among main-group gases, the bare electronic energies were off by a mean 2% (0.16 eV) in r²SCAN+rVV10, 8% in RPBE, 5% in rev-vdW-DF2 and 2% in HSE06. Against four of tungsten's fluorides, which also lack spin–orbit coupling, r²SCAN+rVV10 overbound by a mean 7% (0.9 eV). Removal energies haven't been checked against measurements, and aren't etch rates. They can jump by several eV between coverages, with how well the hole heals. Of about 1,600 whose remaining atoms another calculation also reached, a fifth were over 10% lower with the rest in its lowest known form. RPBE's removal energies can be far below the others'. In one test each on Si, TiN and HfO₂, relaxing the slabs in RPBE at its own volume raised them by 1, 5 and 19% (up to 0.65 eV), which closed under a fifth of that difference. A second search, twice as hard and from another seed, ended over 0.05 eV a cell above or below the first in 3 of 78 plain overlayers, and in 33 of 76 rebuilt layers. Those 33 differed by a median 3% of the mean reaction energy (0.04 eV), and four by over 10%. On the same structures and one k-point, VASP differed from our DFT code by a mean 0.7% in both 173 reaction energies (0.01 eV) and 100 removal energies (0.03 eV). Lower structures can still have been missed. A rebuilt layer's shift of levels depends on the structure that its search ended in, which all the methods share. In 76 such layers a second search moved it by a mean 22% (0.24 eV) in r²SCAN+rVV10, and by up to 2 eV, with a change of sign. It moved 78 plain overlayers' shifts by a mean 4%, and seven of those by 0.05 to 0.5 eV.", "lowest_structure_in_r²SCAN+rVV10": "Back bonds broken in the cell: 1. Added atoms that lie beneath a neighbour: 0.", "reaction_energies_eV (negative is downhill)": [{"reaction": "1/2 O₂(g) → O(surface)", "mean_from_the_starting_surface": {"r²SCAN+rVV10": -3.62, "RPBE": -2.97, "rev-vdW-DF2": -3.45, "HSE06": -3.41}, "methods_on_its_sign": "they agree"}, {"reaction": "O(g) → O(surface)", "mean_from_the_starting_surface": {"r²SCAN+rVV10": -6.46, "RPBE": -5.87, "rev-vdW-DF2": -6.53, "HSE06": -6.12}, "methods_on_its_sign": "they agree"}, {"reaction": "H₂O(g) → O(surface) + H₂(g)", "mean_from_the_starting_surface": {"r²SCAN+rVV10": -1.14, "RPBE": -0.61, "rev-vdW-DF2": -1.03, "HSE06": -0.8}, "methods_on_its_sign": "they agree"}], "taking_off_an_atom": {"about": "The energy to take one atom of the surface into the gas, alone or with ligands from within 5 Å. PET-MAD-S ranked up to 12 unlike atoms that have enough within that reach, mostly with only their own and the nearest others, and DFT relaxed what the easiest of those left behind. That had no further search, so each value is an upper bound on its reaction's energy in this cell. A lone atom was taken from a modified site. Bonds and moves are net changes, since a like atom can drop into the hole. Only these products were tried.", "from_this_surface": [{"leaves_as": "SiH(g)", "its_unpaired_electrons_in_r²SCAN+rVV10": 1, "energy_eV": {"r²SCAN+rVV10": 5.65, "RPBE": 4.66, "rev-vdW-DF2": 5.18, "HSE06": 5.45}, "methods_on_the_sign": "they agree", "bonds_cut": {"Si–Si": 1, "Ge–Si": 1, "Si–O": 1}, "net_bonds_gained_by_the_rest": {"Si–O": 1}, "its_ligands": "It had 1 of its 1 ligand already.", "atoms_tried": 10, "largest_move_of_the_rest_Å": 1.29}, {"leaves_as": "SiO(g)", "its_unpaired_electrons_in_r²SCAN+rVV10": 0, "energy_eV": {"r²SCAN+rVV10": 4.85, "RPBE": 3.46, "rev-vdW-DF2": 4.07, "HSE06": 4.65}, "methods_on_the_sign": "they agree", "bonds_cut": {"Si–Si": 1, "Ge–Si": 1, "Si–H": 1, "Si–O": 1}, "net_bonds_gained_by_the_rest": {"Ge–H": 1}, "its_ligands": "It had 1 of its 1 ligand already.", "atoms_tried": 5, "largest_move_of_the_rest_Å": 2.37}, {"leaves_as": "GeO(g)", "its_unpaired_electrons_in_r²SCAN+rVV10": 0, "energy_eV": {"r²SCAN+rVV10": 4.77, "RPBE": 3.11, "rev-vdW-DF2": 3.85, "HSE06": 4.56}, "methods_on_the_sign": "they agree", "bonds_cut": {"Ge–Ge": 2, "Ge–Si": 1, "Ge–H": 1, "Si–O": 2}, "net_bonds_gained_by_the_rest": {"Si–Si": 1, "Si–H": 1}, "its_ligands": "It had none of its 1 ligand, and took 1 from other atoms.", "atoms_tried": 7, "largest_move_of_the_rest_Å": 2.53}], "from_the_starting_surface": [{"leaves_as": "SiH(g)", "its_unpaired_electrons_in_r²SCAN+rVV10": 1, "energy_eV": {"r²SCAN+rVV10": 6.18, "RPBE": 5.19, "rev-vdW-DF2": 5.57, "HSE06": 5.98}, "methods_on_the_sign": "they agree", "bonds_cut": {"Ge–Si": 2, "Si–Si": 1, "Si–H": 1, "Ge–H": 1}, "net_bonds_gained_by_the_rest": {"Si–H": 1}, "its_ligands": "It had 1 of its 1 ligand, but by the net change it left 1 of those behind, and took 1 from other atoms.", "atoms_tried": 10, "largest_move_of_the_rest_Å": 1.93}, {"leaves_as": "GeH(g)", "its_unpaired_electrons_in_r²SCAN+rVV10": 1, "energy_eV": {"r²SCAN+rVV10": 5.93, "RPBE": 4.78, "rev-vdW-DF2": 5.34, "HSE06": 5.79}, "methods_on_the_sign": "they agree", "bonds_cut": {"Ge–Ge": 2, "Ge–Si": 1}, "its_ligands": "It had 1 of its 1 ligand already.", "atoms_tried": 10, "largest_move_of_the_rest_Å": 1.14, "with_the_rest_in_its_lowest_known_form": {"about": "Another calculation reached a lower structure of the remaining atoms, from another starting surface on the same held atoms. Getting there from this one may take several hops, which weren't calculated.", "energy_eV": {"r²SCAN+rVV10": 5.74, "RPBE": 4.57, "rev-vdW-DF2": 5.11, "HSE06": 5.59}}}]}, "the_modified_layer": {"about": "All in r²SCAN+rVV10, as means over each group. For the surface's own atoms, two numbers are the values before and after the modification. Bonds are judged by distance. A back bond joins two of the starting surface's atoms, other than H and terminal groups, and counts as broken once it's 25% longer or another atom has gone into it. ICOHP (more negative for a stronger covalent bond, and not a bond energy) and the bond order ICOBI come from our DFT code's own, still provisional projection, and compare only between bonds of the same elements. Bader's charges are left out where their basins are in doubt. Löwdin's depend on the projection, and show only trends.", "added_atoms": [{"atoms": "1 O, bonded to 2 Si", "height_over_those_Å": 0.49, "Bader_charge_e": -1.7, "Löwdin_charge_e": -0.78, "O–Si": {"length_Å": 1.647, "ICOHP_eV": -8.07, "ICOBI": 0.77}}], "lowest_and_highest_added_atom_over_the_starting_top_Å": [-1.46, -1.46], "mean_distance_to_the_nearest_like_added_atom_Å": {"O": 11.07}, "the_surface's_atoms": [{"atoms": "2 Si, bonded to 1 O of the added atoms", "rise_Å": 0.16, "Bader_charge_e": [0.51, 1.42], "change_of_Löwdin_charge_e": 0.58, "back_bonds_an_atom": {"before": 3.5, "kept": 2.5, "broken": 1.0}, "kept_back_bonds": {"to": "Ge, Si", "length_Å": [2.401, 2.389], "ICOHP_eV": [-5.3, -5.45], "ICOBI": [0.916, 0.883]}}], "broken_back_bonds_in_the_cell": 1}, "levels_eV": {"about": "The edges are the highest filled and lowest empty levels on the mesh, from the vacuum over the top face. The whole slab's are often states of its untreated back, so the upper half's take only levels with a third or more of their weight above about the starting slab's middle, and can jump by 1 eV or more as a level crosses that share. They are a thin slab's, which may be surface states, and aren't the bulk's ionisation energy or electron affinity.", "edges": {"r²SCAN+rVV10": {"before": {"whole_slab": [-5.04, -3.58], "upper_half": [-5.04, -3.58]}, "after": {"whole_slab": [-5.12, -3.53], "upper_half": [-5.12, -3.53]}}, "HSE06": {"before": {"whole_slab": [-5.24, -3.4], "upper_half": [-5.24, -3.4]}, "after": {"whole_slab": [-5.32, -3.35], "upper_half": [-5.32, -3.35]}}}, "rise_of_the_vacuum_level_over_the_held_atoms'_potential": {"r²SCAN+rVV10": 0.04, "RPBE": 0.04, "rev-vdW-DF2": 0.04, "HSE06": 0.05}}, "other_structures": {"others_that_r²SCAN+rVV10_relaxed_to_within_0.01_to_0.2_eV_a_cell": 2, "some_with_other_sites_or_bonds (which needn't be the next lowest)": [{"r²SCAN+rVV10_energy_above_this_one_eV_a_cell": 0.31, "added_atoms": "1 O bonded to 1 Ge and 1 Si. Broken bonds of the surface's own: 1."}, {"r²SCAN+rVV10_energy_above_this_one_eV_a_cell": 0.53, "added_atoms": "1 O bonded to 1 H and 1 Si. Broken bonds of the surface's own: 0."}]}, "structure": {"about": "Relaxed in r²SCAN+rVV10, in Cartesian Å, and without its 48 deepest atoms.", "cell": [[11.067, 0.0, 0.0], [0.0, 11.067, 0.0], [0.0, 0.0, 30.0]], "added": ["O 10.36 10.34 11.15"], "others": ["H 0.96 0.24 12.76", "H 8.19 2.96 12.59", "H 2.87 2.53 12.56", "H 2.90 8.42 12.55", "H 10.83 5.65 12.54", "H 8.26 8.10 12.52", "H 5.71 5.49 12.49", "H 5.40 0.05 12.48", "Si 0.86 10.77 11.38", "Ge 2.38 8.87 11.17", "Ge 7.78 3.32 11.15", "Si 10.50 6.05 11.14", "Ge 3.32 2.20 11.13", "Ge 8.69 7.68 11.11", "Si 6.05 5.05 11.10", "Si 5.03 0.46 11.10", "Ge 1.28 7.03 9.97", "Si 9.59 9.53 9.93", "Ge 4.23 4.08 9.93", "Ge 6.83 1.45 9.90", "Ge 9.64 4.24 9.85", "Si 4.13 9.77 9.82", "Si 1.54 1.31 9.81", "Si 6.94 6.77 9.80", "Ge 2.71 5.51 8.63", "Si 5.54 8.29 8.62", "Ge 8.30 11.05 8.60", "Si 0.04 2.75 8.59", "Ge 11.05 8.38 8.42", "Si 2.80 11.05 8.35", "Ge 5.54 2.79 8.34", "Si 8.29 5.53 8.34"]}, "run_times": ["r²SCAN+rVV10 relaxation of the starting surface in our DFT code, with other functionals' single points (80 atoms): 508 s on 16 vCPUs (AMD EPYC).", "r²SCAN+rVV10 relaxations of a gas in our DFT code, with other functionals' single points, 8 runs (1 to 3 atoms): 29 to 800 s each on 8 vCPUs (AMD EPYC).", "relaxations with the treatment undone, on the learned potential PET-MAD-S (1.6): 32 s on 16 vCPUs (Intel Xeon 6975P-C).", "r²SCAN+rVV10 relaxations of the surfaces that products leave behind, in our DFT code, with other functionals' single points, 3 runs (78 to 79 atoms): 1,415 to 5,579 s each on 16 vCPUs (AMD EPYC).", "HSE06 single points in our DFT code, from r²SCAN+rVV10's states, 2 runs (80 to 81 atoms): 94 to 104 s each on one H200.", "HSE06 single points in our DFT code, from r²SCAN+rVV10's states (78 atoms): 52 s on one H100.", "basin hopping on the learned potentials PET-MAD-XS and PET-MAD-S (1.6), 2 runs (81 atoms): 791 to 1,017 s each on 16 vCPUs (AMD EPYC, Intel Xeon).", "r²SCAN+rVV10 relaxations of a coverage's candidates in our DFT code, with other functionals' single points (81 atoms): 3,525 s on 16 vCPUs (Intel Xeon).", "a look for atoms to remove, on the learned potential PET-MAD-S (1.6): 38 s on 16 vCPUs (Intel Xeon)."]}